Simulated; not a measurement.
{"formula": "Ta3SeI7", "space_group": "P6_3mc", "property": "one free layer's structure and bands, and the energy to peel it off the crystal", "method": {"name": "r²SCAN+rVV10", "program": "dft", "known_error": "In our tests its exfoliation energies lay within the wide scatter of measurements for three crystals and 35% under the one measurement for a fourth, the gaps of 11 monolayers were on average a fifth narrower than tunnelling spectra give on a substrate (which itself narrows them), and the ionisation energies of three dichalcogenides were within 0.15 eV of the usual values on a substrate, so that with the narrow gaps their affinities came out 0.4 to 0.6 eV too large, while wide-gap BN's ionisation energy was 1.5 eV too small."}, "notes": ["A layer's two faces differ, and the crystal's layers all point one way, so the free layer's energy includes that of the field across it, which the crystal lacks.", "The layer is polar, so its ionisation energies and affinities are for its lower face and then its upper one, by the heights in its structure.", "The layer's values leave out spin–orbit coupling, which can narrow a gap by several tenths of an eV, and move its edges, where they have Ta or I states.", "The shortest contact between the crystal's layers is Se–I.", "The layer was relaxed with about 14 Å of vacuum between its images, keeping its symmetry, and wasn't tested for distortions or unstable vibrations. Its cell is converged to about 0.3% by its stress, with any steps made between relaxations in fixed cells.", "The space group and the ground state are the bulk crystal's, as are the sizes of the errors in the later notes, though their warnings about the method hold for the layer too."], "caution": "Some of these results are doubtful; see the notes after them.", "structure": {"free_layer": {"layer_group_in_its_standard_setting": "p3m1", "cell": {"a": 7.578, "b": 7.578, "gamma": 120.0}, "columns": ["element", "x", "y", "height_Å"], "atoms": [["Ta", 0.2589, 0.1295, -0.002], ["Ta", 0.8705, 0.1295, -0.002], ["Ta", 0.8705, 0.7411, -0.002], ["Se", 0.0, 0.0, 1.877], ["I", 0.1686, 0.3373, -1.877], ["I", 0.1686, 0.8314, -1.877], ["I", 0.6627, 0.8314, -1.877], ["I", 0.6667, 0.3333, -1.452], ["I", 0.0048, 0.5024, 1.526], ["I", 0.4976, 0.5024, 1.526], ["I", 0.4976, 0.9952, 1.526]], "relaxed_in": "r²SCAN+rVV10"}, "bulk_crystal": {"cell": {"a": 7.578, "c": 13.689}, "sites": [["Ta", "6c", 0.1292, 0.8708, 0], ["Se", "2a", 0, 0, 0.1374], ["I", "2b", "1/3", "2/3", 0.8946], ["I", "6c", 0.169, 0.831, 0.3646], ["I", "6c", 0.4975, 0.5025, 0.613]], "relaxed_in": "r²SCAN+rVV10", "starting_structure": "a calculated one from the Materials Project"}}, "values": {"exfoliation_energy_meV_per_Å2": 19.4, "exfoliation_energy_meV_per_atom": 88, "layer_band_gap_eV": 0.87, "layer_gap_is_direct": null, "layer_least_direct_gap_eV": 0.88, "layer_least_direct_gap_at": "Γ", "layer_ionisation_energy_eV": [4.68, 5.59], "layer_electron_affinity_eV": [3.81, 4.72], "layer_step_in_vacuum_level_eV": 0.91, "layer_magnetic_order": "none", "layer_thickness_between_outermost_nuclei_Å": 3.75, "layer_strain_when_freed_percent": 0.0, "layer_spacing_in_the_crystal_Å": 6.84, "shortest_contact_between_layers_Å": 3.82}, "ground_state": {"method": "r²SCAN+rVV10", "program": "dft", "energy_above_hull_meV_per_atom": 0, "magnetic_order": "none"}, "notes_on_the_results": {"notes": ["The layer's gap comes out indirect, with its valence top at a point 0.4 of the way from Γ to K and its conduction bottom at Γ, but by under 0.1 eV, too little for the method to settle.", "The layer's gap in HSE06 isn't given, since that is set up only for a layer with a gap of its own whose two faces' vacuum levels differ by under 0.5 eV.", "In the DFT code's r²SCAN+rVV10, with no dipole correction, the layer's gap is 0.84 eV with spin–orbit coupling and 0.88 eV without. Without the dipole correction, the field of the layer's images can move both these results, so neither can be set against the 0.87 eV that it has with that correction.", "The gap with spin–orbit coupling isn't given as a value, since its run lacks a dipole correction.", "The remaining notes are on the crystal's structure and ground state.", "At its size, the gap in r²SCAN+rVV10 is typically 20 to 40% too narrow, by our tests, and can be under half the real one."]}, "run_times": {"this_property": ["r²SCAN+rVV10 single point, 4 runs: from 11 s (11 atoms, 16 k-points, cell with vacuum) to 24 s (22 atoms, 48 k-points) on 4 vCPUs (AMD EPYC), summing to 62 s.", "r²SCAN+rVV10 single point, 5 runs (22 atoms, 48 k-points): 14 to 35 s each on 16 vCPUs (AMD EPYC), summing to 1.9 min.", "r²SCAN+rVV10 relaxation in a fixed cell, 2 runs (11 atoms, 16 k-points, cell with vacuum): 10 s (5 steps) and 11 s (6 steps) on 16 vCPUs (AMD EPYC).", "r²SCAN+rVV10 single point with band energies, 4 runs (11 atoms, 16 k-points, cell with vacuum): from 10 s (bands at 17 k-points) to 24 s (bands at 33 k-points) on 16 vCPUs, summing to 62 s.", "r²SCAN+rVV10+SOC single point with band energies (11 atoms, 36 k-points, bands at 9 k-points, cell with vacuum): 39 s on 16 vCPUs (Intel Xeon).", "Together these used 67 vCPU-minutes."]}}